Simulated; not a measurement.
{"formula": "La2Cu3Si", "space_group": "Fmmm", "property": "electric field gradients and quadrupole couplings", "method": {"name": "r²SCAN", "program": "dft", "known_error": "In our tests on 74 crystals, 83 quadrupole couplings of various elements lay typically 10% from the measured ones, and within 25% four times in five, though small ones can be far off."}, "notes": ["The gradients are for atoms at rest. Vzz is the tensor's principal value of largest size. A coupling is the size of eQVzz/h, for the isotope's tabulated quadrupole moment Q (Stone, IAEA, INDC(NDS)-0833, 2021). A site's number counts its element's sites in the structure's order."], "caution": "Some of these results are doubtful; see the notes after them.", "values": {"sites": {"La1": {"Vzz_1e21_V_per_m2": 7.8, "asymmetry": 0.47, "isotope": "139La", "quadrupole_coupling_size_MHz": 38.8, "highest_NQR_line_MHz": 8.13}, "La2": {"Vzz_1e21_V_per_m2": 6.89, "asymmetry": 0.45, "isotope": "139La", "quadrupole_coupling_size_MHz": 34.3, "highest_NQR_line_MHz": 7.2}, "Cu1": {"Vzz_1e21_V_per_m2": 8.12, "asymmetry": 0.46, "Vzz_axis": "along a", "isotope": "63Cu", "quadrupole_coupling_size_MHz": 43.2, "highest_NQR_line_MHz": 22.3}, "Cu2": {"Vzz_1e21_V_per_m2": 7.45, "asymmetry": 0.57, "Vzz_axis": "along a", "isotope": "63Cu", "quadrupole_coupling_size_MHz": 39.6, "highest_NQR_line_MHz": 20.8}, "Si": {"Vzz_1e21_V_per_m2": -0.52, "asymmetry": 0.14}}}, "structure": {"cell": {"a": 8.102, "b": 8.56, "c": 14.677}, "sites": [["La", "8f", 0.25, 0.25, 0.25], ["La", "8g", 0.2369, 0, 0], ["Cu", "8i", 0, 0, 0.1709], ["Cu", "16m", 0, 0.2438, 0.415], ["Si", "8i", 0, 0, 0.3356]], "relaxed_in": "r²SCAN", "starting_structure": "a calculated one from the Alexandria database"}, "ground_state": {"method": "r²SCAN", "program": "dft", "energy_above_hull_meV_per_atom": 41, "magnetic_order": "none"}, "notes_on_the_results": {"notes": ["By Löwdin's projections, Cu1's d orbitals hold 9.72 electrons, and dxy + dx²−y² − (dxz + dyz)/2 − dz² is −0.03, with z along the axis of Vzz; Cu2's d orbitals hold 9.71 electrons, and dxy + dx²−y² − (dxz + dyz)/2 − dz² is −0.01, with z along the axis of Vzz. These counts move charge from anions to cations, so they compare only between sites with like neighbours, and to about 0.03 electron. A positive imbalance makes Vzz more positive, but uneven p orbitals, which aren't counted, often outweigh it.", "At La1, La2 and Si, a coarser mesh of k-points may change the gradient by up to a quarter, or by 0.04 × 10²¹ V/m² where it is small."]}, "run_times": {"this_property": ["r²SCAN single point with electric field gradients, 2 runs (12 atoms): 13 s (360 k-points) and 41 s (864 k-points) on 16 vCPUs.", "r²SCAN single point (12 atoms, 360 k-points): 19 s on 16 vCPUs (AMD EPYC).", "Together these used 19 vCPU-minutes."]}}